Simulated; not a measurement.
{"formula": "Ca4AsTe2Cl", "space_group": "P2/m", "property": "band gap", "method": {"name": "HSE06, without phonons or spin–orbit coupling, but for the values that name the coupling", "program": "dft", "known_error": "In our tests on 150 semiconductors to which it gave 1 to 4 eV, HSE06 missed the measured gap by 0.3 eV on average, and was up to about 1 eV too narrow in ionic ones."}, "notes": ["The change that spin–orbit coupling makes to the gap is from HSE06 made self-consistent with it.", "In our tests on 16 gaps under 4 eV, HSE06 with the coupling was 0.2 eV narrower than measured on average, and it can be 1 eV narrower in an ionic crystal."], "structure": {"cell": {"a": 7.45, "b": 4.362, "c": 7.508, "beta": 108.86}, "sites": [["Ca", "2m", 0.2357, 0, 0.7596], ["Ca", "2n", 0.2311, 0.5, 0.2278], ["As", "1a", 0, 0, 0], ["Te", "1f", 0, 0.5, 0.5], ["Te", "1g", 0.5, 0, 0.5], ["Cl", "1e", 0.5, 0.5, 0]], "relaxed_in": "r²SCAN+rVV10", "starting_structure": "a calculated one from the Alexandria database"}, "values": {"band_gap_eV": 1.7, "gap_type": "direct", "valence_top_at": "Γ", "conduction_bottom_at": "Γ", "least_direct_gap_eV": 1.7, "band_gap_with_spin_orbit_eV": 1.55, "least_direct_gap_with_spin_orbit_eV": 1.55}, "ground_state": {"method": "r²SCAN+rVV10", "program": "dft", "energy_above_hull_meV_per_atom": 47, "band_gap_eV": 1.26, "band_gap_with_spin_orbit_eV": 1.12, "magnetic_order": "none"}, "run_times": {"this_property": ["HSE06 single point with band energies (8 atoms, 72 k-points, bands at 4 k-points): 22 s on 16 vCPUs (Intel Xeon).", "HSE06 single point (8 atoms, 16 k-points): 7 s on 16 vCPUs (Intel Xeon).", "HSE06+SOC single point (8 atoms, 16 k-points): 42 s on 16 vCPUs (Intel Xeon).", "Together these used 19 vCPU-minutes."]}}